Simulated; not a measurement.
{"formula": "Li2S", "space_group": "Fm-3m", "property": "orbital make-up of the electronic states", "method": {"name": "r²SCAN, with Löwdin's projections of the states", "program": "our DFT code", "known_error": "In our tests on 61 crystals, our DFT code and VASP agreed within 0.05 eV on a centre and 1 point on a share nine times in ten, but another choice of orbitals often changes a share by 10 to 60% of itself, and typically moves a centre by 0.1 eV, or by 0.3 for an early metal's d and 0.7 for a metal's p."}, "notes": ["Our DFT code projects the states on free atoms' orbitals, made orthogonal by Löwdin's method, and our own script averages over energy, so counts and shares are approximate.", "A shell's centre is the mean energy of the middle 80% of its filled states, over all its element's atoms, and its marks are the means around their 10% and 90% points. Its count includes its share of the bonds, so a formally empty shell has one too.", "Energies are from the valence-band top, and states are counted down to −17 eV. A shell may have gaps between its marks, so its centre is a mean and needn't be a level. Weight in a distant band can pull a mark far out, and the centre too.", "The shares of the highest filled and the lowest empty state are means over any states that are degenerate with them. Those within 0.3 eV can differ, since a flatter band nearby can outweigh that state.", "The remaining notes are on the crystal's structure and ground state.", "The gap in r²SCAN is typically 20 to 30% too narrow, by our tests."], "caution": "Some of these results are doubtful; see the notes after them.", "structure": {"cell": {"a": 5.69}, "sites": [["Li", "8c", 0.25, 0.25, 0.25], ["S", "4a", 0, 0, 0]], "relaxed_in": "r²SCAN", "starting_structure": "a measured one from the Crystallography Open Database"}, "values": {"filled_shells": {"S 3p": {"electrons_per_atom": 5.4, "centre_eV": -1.3, "lower_mark_eV": -2.4, "upper_mark_eV": -0.5}}, "shares_within_0.3_eV_of_the_valence_band_top_percent": {"S 3p": 98, "the rest": 2}, "shares_within_0.3_eV_of_the_conduction_band_bottom_percent": {"S 3p": 2, "the rest": 98}, "shares_of_the_highest_filled_state_percent": {"S 3p": 99, "the rest": 1}, "shares_of_the_lowest_empty_state_percent": {"the rest": 100}}, "ground_state": {"method": "r²SCAN", "program": "our DFT code", "energy_above_hull_meV_per_atom": 0, "magnetic_order": "none"}, "notes_on_the_results": {"notes": ["The rest of the states lies in shells that aren't named, such as most elements' outer s, or in no orbital, as between the atoms. At the conduction-band bottom it is so large that the named shells are a poor description. Most metals' empty p shells aren't projected on, so their neighbours' counts and shares take in part of that weight."]}, "run_times": {"this_property": ["Our DFT code, r²SCAN single point with density of states (3 atoms, 8×8×8 k-mesh, 17×17×17 k-mesh for the density of states): 3 s on 4 vCPUs (AMD EPYC)."]}}